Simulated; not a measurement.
{"formula": "Y2MgVO6", "space_group": "R-3", "property": "phonon spectrum", "method": {"name": "harmonic phonons by finite displacements in r²SCAN+U", "program": "Our DFT code for the forces and phonopy 4.13 for the interpolation, with our own scripts for the force constants and sums", "known_error": "In our tests of r²SCAN, 11 of 136 crystals with a measured structure had an imaginary mode, and in 7 crystals whose lowest mode was at 20i to 73i cm⁻¹, VASP's lay within 9 cm⁻¹ of it."}, "notes": ["The force constants are from frozen waves at 4 distinct wavevectors, on a superlattice that is at least 10 Å across.", "The LO–TO splitting is from Born charges and ε∞ found by perturbation theory in our DFT code with PBEsol+U, on the crystal as relaxed in PBEsol+U, with a U of 2.4 eV on V, so the longitudinal modes and the highest frequency are less sure than the rest.", "The zone's boundary is listed only where a wave doubles the cell.", "The dispersion's lines are in the reciprocal axes of the conventional cell, and run from Γ up to the wave that doubles the primitive cell. A point with * is interpolated, which is least sure for the lowest branches, and can make a real mode imaginary. At ζ = 0 the longitudinal modes have their shift for that direction.", "A negative frequency is an imaginary one.", "Wavevectors q are in the reciprocal axes of the conventional cell.", "The remaining notes are on the crystal's structure and ground state.", "r²SCAN+U can choose the wrong magnetic order, or give one to a crystal that really has none.", "A U can give moments to a compound with one d electron that really has none, as it does the metal SrVO₃, and VO₂, whose ions really pair."], "caution": "Some of these results are doubtful; see the notes after them.", "structure": {"cell": {"a": 5.466, "c": 12.835}, "sites": [["Y", "6c", 0, 0, 0.2571], ["Mg", "3a", 0, 0, 0], ["V", "3b", 0, 0, 0.5], ["O", "18f", 0.0146, 0.4123, 0.2499]], "relaxed_in": "r²SCAN+U (U = 1 eV on V)", "starting_structure": "a guess, made by putting other elements into another crystal's structure, and relaxing or resizing it with learned potentials"}, "values": {"has_imaginary_modes": true, "most_imaginary_frequency_cm-1": -387, "most_imaginary_at": "q = (0, 1/2, 1)", "highest_frequency_cm-1": 749, "optical_frequencies_at_gamma_cm-1": [-82, -82, -73, 80, 117, 117, 221, 221, 304, 304, 328, 337, 337, 387, 387, 397, 407, 413, 424, 424, 486, 506, 506, 538, 615, 615, 742], "frequencies_at_zone_boundary_cm-1": {"q = (0, 1/2, 1)": [-387, -41, 30, 93, 106, 106, 134, 162, 173, 199, 215, 218, 287, 307, 327, 327, 332, 373, 407, 430, 441, 458, 490, 534, 546, 559, 604, 635, 636, 721], "q = (1/2, 0, 1/2)": [-240, 24, 32, 59, 86, 115, 118, 134, 162, 167, 211, 234, 320, 329, 335, 341, 376, 378, 401, 407, 410, 446, 502, 508, 513, 531, 582, 583, 718, 746], "q = (0, 0, 3/2)": [-198, -198, 75, 96, 96, 111, 151, 151, 228, 228, 248, 259, 259, 325, 350, 350, 386, 386, 393, 399, 454, 454, 471, 498, 531, 531, 533, 533, 715, 723]}, "dispersion_cm-1": {"(ζ, 0, 0)": {"ζ = 0": [-82, -82, -73, 0, 0, 0, 80, 117, 137, 221, 221, 304, 311, 328, 337, 337, 387, 397, 407, 413, 414, 424, 486, 506, 506, 538, 566, 615, 719, 742], "ζ = 3/4*": [-195, -146, 54, 73, 98, 107, 136, 156, 181, 199, 224, 258, 271, 323, 328, 357, 366, 376, 395, 414, 439, 441, 468, 511, 517, 526, 564, 597, 697, 739], "ζ = 3/2": [-387, -41, 30, 93, 106, 106, 134, 162, 173, 199, 215, 218, 287, 307, 327, 327, 332, 373, 407, 430, 441, 458, 490, 534, 546, 559, 604, 635, 636, 721]}, "(ζ, ζ, 0)": {"ζ = 0": [-82, -82, -73, 0, 0, 0, 80, 117, 137, 221, 221, 304, 311, 328, 337, 337, 387, 397, 407, 413, 414, 424, 486, 506, 506, 538, 566, 615, 719, 742], "ζ = 1/3*": [-271, -78, -26, 25, 95, 110, 131, 156, 168, 177, 238, 257, 271, 300, 324, 329, 360, 373, 391, 412, 420, 443, 474, 510, 533, 562, 579, 624, 691, 739], "ζ = 1/2": [-387, -41, 30, 93, 106, 106, 134, 162, 173, 199, 215, 218, 287, 307, 327, 327, 332, 373, 407, 430, 441, 458, 490, 534, 546, 559, 604, 635, 636, 721]}, "(0, 0, ζ)": {"ζ = 0": [-82, -82, 0, 0, 0, 80, 117, 117, 207, 221, 221, 304, 304, 337, 337, 387, 387, 397, 406, 408, 413, 424, 424, 486, 506, 506, 615, 615, 674, 742], "ζ = 3/4*": [-156, -156, 28, 28, 73, 118, 147, 147, 201, 220, 220, 283, 283, 332, 332, 359, 381, 405, 405, 422, 440, 440, 453, 489, 497, 497, 592, 592, 691, 737], "ζ = 3/2": [-198, -198, 75, 96, 96, 111, 151, 151, 228, 228, 248, 259, 259, 325, 350, 350, 386, 386, 393, 399, 454, 454, 471, 498, 531, 531, 533, 533, 715, 723]}}, "density_of_states": {"bin_width_cm-1": 40, "percent_of_modes": [2, 4, 7, 6, 6, 6, 3, 5, 9, 8, 8, 6, 4, 6, 4, 3, 1, 3, 4], "percent_imaginary": 8.4}, "mean_frequency_cm-1": null, "zero_point_energy_meV_per_atom": null, "vibrational_entropy_J_per_K_mol_atoms": null, "isochoric_heat_capacity_J_per_K_mol_atoms": null}, "ground_state": {"method": "r²SCAN+U", "program": "our DFT code", "energy_above_hull_meV_per_atom": 70, "magnetic_order": "ferromagnetic"}, "notes_on_the_results": {"notes": ["There are imaginary modes at 4 of the 4 wavevectors that were calculated. The lowest calculated mode is 387i cm⁻¹ at q = (0, 1/2, 1). It has 99% of its kinetic energy on O. O moves furthest. So the crystal, as calculated, would distort at 0 K.", "The optical frequencies at Γ are without the shift of the longitudinal modes, which takes none above the highest.", "The sums over the modes don't count as values, since they need every mode to be real. With every imaginary mode, which is 8.4% of all, taken as a real one of the same size, the sums over the zone give a mean frequency of 337 cm⁻¹, a zero-point energy of 62.7 meV per atom, and at 298 K an entropy of 21.8 and a heat capacity of 19.5 J/(K·mol of atoms).", "In a magnet with a gap, an imaginary mode of over half the spectrum's highest frequency may mean that the electrons' calculated state is itself unstable, or nearly so, to another order of charges or orbitals. Its size may then be far off, and it needn't show that the real crystal distorts.", "The forces are those of its calculated ferromagnetic order at 0 K."]}, "run_times": {"this_property": ["Our DFT code, r²SCAN+U single point (10 atoms, 6×6×6 k-mesh, spin-polarised): 35 s on 4 vCPUs (Intel Xeon).", "Our DFT code, r²SCAN+U single point, 50 runs (spin-polarised): from 15 s (10 atoms, 6×6×6 k-mesh) to 2.9 min (20 atoms, 108 k-points) on 16 vCPUs, summing to 53 min.", "Our DFT code, PBEsol+U single point, 5 runs (10 atoms, spin-polarised): from 10 s (4×4×4 k-mesh, light settings) to 28 s (7×7×7 k-mesh) on 4 vCPUs (Intel Xeon), summing to 78 s.", "Our DFT code, PBEsol+U search for the lowest filling of the orbitals, 2 runs (10 atoms, 3×3×3 k-mesh, spin-polarised, light settings): 6 to 69 s each on 4 vCPUs (Intel Xeon).", "Our DFT code, PBEsol+U relaxation (10 atoms, 98 k-points, spin-polarised, 6 steps): 16 s on 4 vCPUs (Intel Xeon).", "Our DFT code, PBEsol+U single point with band energies, 3 runs (10 atoms, 7×7×7 k-mesh, spin-polarised): from 30 s (bands at 37 k-points) to 38 s (bands at 92 k-points) on 4 vCPUs (Intel Xeon), summing to 1.7 min.", "Our DFT code, PBEsol+U DFPT permittivity and Born charges with their ground state (10 atoms, 6×6×6 k-mesh, further k-points of its own for the field's response, spin-polarised): 76 s on 16 vCPUs (Intel Xeon).", "phonopy, phonon spectrum and thermal properties from given force constants (10 atoms): 3 s on 4 vCPUs (AMD EPYC).", "phonopy, phonon density of states from given force constants (10 atoms): 2 s on 4 vCPUs (AMD EPYC).", "phonopy, phonon dispersion from given force constants (10 atoms): 1 s on 4 vCPUs (AMD EPYC).", "Together these used 15 vCPU-hours."]}}